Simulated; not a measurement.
{"formula": "Zr2MoNi", "space_group": "P4/mmm", "property": "optical response and colour of a metal", "method": {"name": "r²SCAN", "program": "dft", "known_error": "In our tests on 21 metals, its reflectance near 633 nm missed the measured one by 4 percentage points in the median, but by 19 to 28 in copper, TiN and AuAl₂, and in an earlier test by 38 in VN."}, "notes": ["The spectrum is that of independent particles, without local fields or spin–orbit coupling. The free electrons' damping isn't calculated, but taken as 0.1 eV. The transitions between bands are smeared by 0.1 eV, and their lifetimes, which would smooth peaks and dips, are left out.", "A reflectance is a flat surface's at normal incidence, and the colour is that of its mirror reflection in daylight. They and ε are means over polarisations. The film is free-standing and has that mean ε, and the sunlight is AM1.5G. The sphere is far smaller than the wavelength, and a value for a range is a mean over photon energy. The dip is the lowest clear local minimum from 390 to 750 nm, and its place is only rough.", "The lowest plasmon is taken as the first energy at which ε₁ rises through zero with an ε₂ under 2, or under 5 if that zero is sharp. The strongest peak of energy loss can lie far higher. Over 8 eV ε₁ often grazes zero, so the plasmon can be many eV wide, and another zero could have counted. Its energy hasn't been tested against measurement."], "structure": {"cell": {"a": 3.304, "c": 6.405}, "sites": [["Zr", "2g", 0, 0, 0.252], ["Mo", "1c", 0.5, 0.5, 0], ["Ni", "1d", 0.5, 0.5, 0.5]], "relaxed_in": "r²SCAN", "starting_structure": "a calculated one from the Alexandria database"}, "values": {"unscreened_plasma_energy_of_free_electrons_eV": 4.52, "least_unscreened_plasma_energy_over_polarisations_eV": 4.36, "polarisation_of_plasmon_and_onset": "none, as they are those of the mean ε", "lowest_plasmon_eV": 11.75, "interband_onset_eV": null, "reflectance_percent": {"450 nm": 50, "550 nm": 56, "633 nm": 58, "650 nm": 58}, "permittivity_at_633_nm": {"ε1": -2.3, "ε2": 25}, "dip_in_reflectance": {"wavelength_nm": 460, "reflectance_percent": 50}, "interband_ε2": {"0.5 eV": 75, "0.75 eV": 66, "1 eV": 52, "1.25 eV": 34, "1.5 eV": 30, "2 eV": 23, "3 eV": 20, "5 eV": 13}, "plasmonic_quality_−ε1/ε2_at_633_nm": 0.1, "colour_CIELAB": {"L*": 80, "a*": 0, "b*": 5, "C*": 5}, "sunlight_absorbed_by_an_opaque_piece_percent": 38, "daylight_through_a_10_nm_film_percent": 21, "width_of_hyperbolic_range_eV": 0.0, "absorption_of_a_small_sphere_in_water_um2_per_um3": {"400 to 700 nm": 12, "700 to 1350 nm": 4.4}, "mean_interband_ε2_from_800_to_2500_nm": 50}, "ground_state": {"method": "r²SCAN", "program": "dft", "energy_above_hull_meV_per_atom": 94, "magnetic_order": "none"}, "notes_on_the_results": {"notes": ["The free electrons' plasma energy is 4.52 eV (4.6 across c and 4.4 along c). The mean ε₁ first rises through zero at 2.48 eV, but with an ε₂ of 18 that is too damped to count as a plasmon. The lowest zero that is sharp, or has little loss, is the plasmon at 11.75 eV.", "The mean ε₂ of the transitions between bands is already over 1 at 0.3 eV, the lowest energy that is looked at, so no onset is given. A clear window, in which it stays under 1 just above the plasmon, is looked for only where the plasmon lies under 5 eV.", "At 633 nm, by axis, ε is −5.8 + 27i across c and 4.6 + 19i along c. Depending on the polarisation, it reflects 63% across c and 49% along c, a contrast of 13 points by the unrounded values.", "The absorption of a small sphere of it in water has no strong, clear peak between 0.5 and 5 eV, but rises to 37 μm² per μm³ by 5 eV. The sphere's plasmon needs ε₁ near −3.5 and a small ε₂.", "From 1.72 eV to 2.69 eV, ε₁ is negative for one polarisation and positive for another, and that is the widest of several such stretches. But to count as hyperbolic it has to be larger in size than ε₂ in both, and no such range is 0.05 eV wide. Within that stretch it comes nearest at 2.32 eV, where ε is −5.2 + 20i across c and 6.6 + 20i along c."]}, "run_times": {"this_property": ["r²SCAN single point with independent-particle optics (4 atoms, 810 k-points, 405-point k-mesh for the optics, 72 bands, k·p interpolation between the k-points): 43 s on 4 vCPUs (Intel Xeon)."]}}